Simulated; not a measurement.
{"series": "On surfaces of HfO₂ that end in a halide, a metal atom takes 2 OCH₃ in exchange for the surface's halide", "what_changes": "the face or the site", "about": "These values are gathered from the members' own records, and the series may have further members that aren't given here. A pair of members is compared in the methods that have both. The methods disagree on it if two put it in opposite orders, each by more than any stated margin, and it's otherwise too close to tell if one is within that margin. Signs are counted likewise. A percentage is null where the mean size is within the margin. Agreement between methods doesn't show that they're right.", "quantities": [{"quantity": "the energy to take up the last ligand from its acid, in eV", "methods_and_checks": ["A model of a step in thermal atomic layer etching. Materials and reagents are varied systematically, so this pair needn't be a known or workable etch. Each value is the energy of its equation's right side less the left, so a large positive one is a very unfavourable step. What isn't in square brackets is a gas. Each gas is the one written molecule, though some would condense or form dimers, as those of Al and Ga do strongly. Plane-wave PAW DFT, with no zero-point terms. Learned potentials proposed the structures, r²SCAN+rVV10 converged them, and any other method is a single point on those. RPBE has no dispersion term, so can put a state that dispersion binds, as it does a large adsorbed molecule, far too high. This sort missed our check against the temperatures at which chlorosilanes and TiCl₄ begin to etch fluoride powders, which tests only an order. Over 17 cases, the energy of an atom's whole removal from one flat face in r²SCAN+rVV10 put 28 of 38 like pairs (74%) in the measured order, where the mark was 75% and chance gives 50%. Those cases rest on seven slabs, and no other ligand or sort of surface was tested. With two or more ligands on the atom, one search alone can miss a far lower form. "], "members": [{"member": "amorphous HfO₂ with 6.7 F per nm²", "note": "[Hf with 1 OCH₃] + CH₃OH → [Hf with 2 OCH₃] + HF. It starts from a rebuilt surface, 0.21 eV below the prepared one in r²SCAN+rVV10, in which the Hf atom has 5 F and 1 O as neighbours. An O and an F beside that atom have traded sites. The whole face can rebuild to a lower form. Its own record lists a doubt.", "r²SCAN+rVV10": 0.18, "HSE06-D3(BJ)": 0.14, "rev-vdW-DF2": 0.18, "RPBE": 0.55, "ωB97M-V": 0.13}, {"member": "chlorinated monoclinic HfO₂(-111), with 9.2 Cl per nm²", "note": "[Hf with 1 OCH₃] + CH₃OH → [Hf with 2 OCH₃] + HCl. It starts from a rebuilt surface, 0.76 eV below the prepared one in r²SCAN+rVV10, in which the Hf atom has already come out onto the surface, 3.2 Å from its site, and has 5 Cl and 1 O as neighbours. Some O and Cl have also changed sites. With 2 OCH₃, 1 of the surface's own O has changed site. That state's energy includes this, on which the methods can differ much. With 2 OCH₃, the Hf atom has moved 4.6 Å from its place in the rebuilt surface. Its own record lists a doubt.", "r²SCAN+rVV10": -0.17, "HSE06-D3(BJ)": 0.01, "rev-vdW-DF2": -0.12, "RPBE": 0.29, "ωB97M-V": -0.12}, {"member": "fluorinated monoclinic HfO₂(-111), with 18.3 F per nm²", "note": "[Hf with 1 OCH₃] + CH₃OH → [Hf with 2 OCH₃] + HF. It starts from a rebuilt surface, 1.19 eV below the prepared one in r²SCAN+rVV10, in which the Hf atom has already come out onto the surface, 6.3 Å from its site, and has 6 F as neighbours. An O and an F have also traded sites 8 Å from that atom, which gives 0.2 eV of that gain. With 1 OCH₃, 1 of the surface's own O has changed site. That state's energy includes this, on which the methods can differ much. With 1 OCH₃, the Hf atom has moved 6.5 Å from its place in the rebuilt surface. With 2 OCH₃, 1 of the surface's own O has changed site. That state's energy includes this, on which the methods can differ much. With 2 OCH₃, the Hf atom has moved 6.6 Å from its place in the rebuilt surface. The whole face can rebuild to a lower form. Its own record lists a doubt.", "r²SCAN+rVV10": -0.03, "HSE06-D3(BJ)": -0.1, "rev-vdW-DF2": -0.05, "RPBE": 0.28, "ωB97M-V": -0.09}], "agreement": {"margin": 0.03, "all methods but RPBE": {"on_each_member's_sign": {"agree": 1, "disagree": 0, "too_close_to_tell": 2}, "on_each_pair's_order": {"agree": 2, "disagree": 1}}, "all methods": {"on_each_member's_sign": {"agree": 1, "disagree": 2}, "on_each_pair's_order": {"agree": 2, "disagree": 1}}, "HSE06-D3(BJ) against r²SCAN+rVV10": {"on_each_member's_sign": {"agree": 1, "disagree": 0, "too_close_to_tell": 2}, "on_each_pair's_order": {"agree": 2, "disagree": 1}, "mean_difference": 0.0233, "mean_absolute_difference_as_percent_of_the_mean_size": 76.3, "mean_absolute_difference_in_changes_between_members_as_percent_of_their_mean_size": 71.4}, "rev-vdW-DF2 against r²SCAN+rVV10": {"on_each_member's_sign": {"agree": 2, "disagree": 0, "too_close_to_tell": 1}, "on_each_pair's_order": {"agree": 3, "disagree": 0}, "mean_difference": 0.01, "mean_absolute_difference_as_percent_of_the_mean_size": 18.4, "mean_absolute_difference_in_changes_between_members_as_percent_of_their_mean_size": 20.0}, "ωB97M-V against r²SCAN+rVV10": {"on_each_member's_sign": {"agree": 2, "disagree": 0, "too_close_to_tell": 1}, "on_each_pair's_order": {"agree": 2, "disagree": 0, "too_close_to_tell": 1}, "mean_difference": -0.02, "mean_absolute_difference_as_percent_of_the_mean_size": 42.1, "mean_absolute_difference_in_changes_between_members_as_percent_of_their_mean_size": 31.4}, "RPBE against r²SCAN+rVV10": {"on_each_member's_sign": {"agree": 1, "disagree": 1, "too_close_to_tell": 1}, "on_each_pair's_order": {"agree": 2, "disagree": 0, "too_close_to_tell": 1}, "mean_difference": 0.38, "mean_absolute_difference_as_percent_of_the_mean_size": 300.0, "mean_absolute_difference_in_changes_between_members_as_percent_of_their_mean_size": 42.9}}}, {"quantity": "the energy for the atom to leave with its ligands, in eV", "methods_and_checks": ["A model of a step in thermal atomic layer etching. Materials and reagents are varied systematically, so this pair needn't be a known or workable etch. Each value is the energy of its equation's right side less the left, so a large positive one is a very unfavourable step. What isn't in square brackets is a gas. Each gas is the one written molecule, though some would condense or form dimers, as those of Al and Ga do strongly. Plane-wave PAW DFT, with no zero-point terms. Learned potentials proposed the structures, r²SCAN+rVV10 converged them, and any other method is a single point on those. RPBE has no dispersion term, so can put a state that dispersion binds, as it does a large adsorbed molecule, far too high. This sort missed our check against the temperatures at which chlorosilanes and TiCl₄ begin to etch fluoride powders, which tests only an order. Over 17 cases, the energy of an atom's whole removal from one flat face in r²SCAN+rVV10 put 28 of 38 like pairs (74%) in the measured order, where the mark was 75% and chance gives 50%. Those cases rest on seven slabs, and no other ligand or sort of surface was tested. With two or more ligands on the atom, one search alone can miss a far lower form. "], "members": [{"member": "amorphous HfO₂ with 6.7 F per nm²", "note": "[Hf with 2 OCH₃] → [vacancy] + HfF₂(OCH₃)₂. It starts from a rebuilt surface, 0.21 eV below the prepared one in r²SCAN+rVV10, in which the Hf atom has 5 F and 1 O as neighbours. An O and an F beside that atom have traded sites. Around the vacancy, 1 of the surface's own O has changed site. That state's energy includes this, on which the methods can differ much. The whole face can rebuild to a lower form. Its own record lists a doubt.", "r²SCAN+rVV10": 5.12, "HSE06-D3(BJ)": 4.87, "rev-vdW-DF2": 4.2, "RPBE": 2.06, "ωB97M-V": 5.3}, {"member": "chlorinated monoclinic HfO₂(-111), with 9.2 Cl per nm²", "note": "[Hf with 2 OCH₃] → [vacancy] + HfCl₂(OCH₃)₂. It starts from a rebuilt surface, 0.76 eV below the prepared one in r²SCAN+rVV10, in which the Hf atom has already come out onto the surface, 3.2 Å from its site, and has 5 Cl and 1 O as neighbours. Some O and Cl have also changed sites. With 2 OCH₃, 1 of the surface's own O has changed site. That state's energy includes this, on which the methods can differ much. With 2 OCH₃, the Hf atom has moved 4.6 Å from its place in the rebuilt surface. Around the vacancy, 1 of the surface's own O has changed site. That state's energy includes this, on which the methods can differ much. Its own record lists a doubt.", "r²SCAN+rVV10": 2.93, "HSE06-D3(BJ)": 2.98, "rev-vdW-DF2": 2.39, "ωB97M-V": 3.08}, {"member": "fluorinated monoclinic HfO₂(-111), with 18.3 F per nm²", "note": "[Hf with 2 OCH₃] → [vacancy] + HfF₂(OCH₃)₂. It starts from a rebuilt surface, 1.19 eV below the prepared one in r²SCAN+rVV10, in which the Hf atom has already come out onto the surface, 6.3 Å from its site, and has 6 F as neighbours. An O and an F have also traded sites 8 Å from that atom, which gives 0.2 eV of that gain. With 2 OCH₃, 1 of the surface's own O has changed site. That state's energy includes this, on which the methods can differ much. With 2 OCH₃, the Hf atom has moved 6.6 Å from its place in the rebuilt surface. The whole face can rebuild to a lower form. Its own record lists a doubt.", "r²SCAN+rVV10": 3.62, "HSE06-D3(BJ)": 3.23, "rev-vdW-DF2": 2.66, "RPBE": -0.1, "ωB97M-V": 3.77}]}, {"quantity": "the energy of the whole removal from this site, in eV", "methods_and_checks": ["A model of a step in thermal atomic layer etching. Materials and reagents are varied systematically, so this pair needn't be a known or workable etch. Each value is the energy of its equation's right side less the left, so a large positive one is a very unfavourable step. What isn't in square brackets is a gas. Each gas is the one written molecule, though some would condense or form dimers, as those of Al and Ga do strongly. Plane-wave PAW DFT, with no zero-point terms. Learned potentials proposed the structures, r²SCAN+rVV10 converged them, and any other method is a single point on those. RPBE has no dispersion term, so can put a state that dispersion binds, as it does a large adsorbed molecule, far too high. This sort missed our check against the temperatures at which chlorosilanes and TiCl₄ begin to etch fluoride powders, which tests only an order. Over 17 cases, the energy of an atom's whole removal from one flat face in r²SCAN+rVV10 put 28 of 38 like pairs (74%) in the measured order, where the mark was 75% and chance gives 50%. Those cases rest on seven slabs, and no other ligand or sort of surface was tested. With two or more ligands on the atom, one search alone can miss a far lower form. "], "members": [{"member": "amorphous HfO₂ with 6.7 F per nm²", "note": "[surface] + 2 CH₃OH → [vacancy] + HfF₂(OCH₃)₂ + 2 HF. It starts from a rebuilt surface, 0.21 eV below the prepared one in r²SCAN+rVV10, in which the Hf atom has 5 F and 1 O as neighbours. An O and an F beside that atom have traded sites. Around the vacancy, 1 of the surface's own O has changed site. That state's energy includes this, on which the methods can differ much. The whole face can rebuild to a lower form. Its own record lists a doubt.", "r²SCAN+rVV10": 5.33, "HSE06-D3(BJ)": 4.98, "rev-vdW-DF2": 4.38, "RPBE": 2.88, "ωB97M-V": 5.41}, {"member": "chlorinated monoclinic HfO₂(-111), with 9.2 Cl per nm²", "note": "[surface] + 2 CH₃OH → [vacancy] + HfCl₂(OCH₃)₂ + 2 HCl. It starts from a rebuilt surface, 0.76 eV below the prepared one in r²SCAN+rVV10, in which the Hf atom has already come out onto the surface, 3.2 Å from its site, and has 5 Cl and 1 O as neighbours. Some O and Cl have also changed sites. Around the vacancy, 1 of the surface's own O has changed site. That state's energy includes this, on which the methods can differ much. Its own record lists a doubt.", "r²SCAN+rVV10": 2.52, "HSE06-D3(BJ)": 2.83, "rev-vdW-DF2": 2.02, "ωB97M-V": 2.71}, {"member": "fluorinated monoclinic HfO₂(-111), with 18.3 F per nm²", "note": "[surface] + 2 CH₃OH → [vacancy] + HfF₂(OCH₃)₂ + 2 HF. It starts from a rebuilt surface, 1.19 eV below the prepared one in r²SCAN+rVV10, in which the Hf atom has already come out onto the surface, 6.3 Å from its site, and has 6 F as neighbours. An O and an F have also traded sites 8 Å from that atom, which gives 0.2 eV of that gain. The whole face can rebuild to a lower form. Its own record lists a doubt.", "r²SCAN+rVV10": 3.58, "HSE06-D3(BJ)": 3.3, "rev-vdW-DF2": 2.94, "RPBE": 1.94, "ωB97M-V": 3.62}]}, {"quantity": "the energy to take up the last ligand from another reagent, in eV", "methods_and_checks": ["A model of a step in thermal atomic layer etching. Materials and reagents are varied systematically, so this pair needn't be a known or workable etch. Each value is the energy of its equation's right side less the left, so a large positive one is a very unfavourable step. What isn't in square brackets is a gas. Each gas is the one written molecule, though some would condense or form dimers, as those of Al and Ga do strongly. Plane-wave PAW DFT, with no zero-point terms. Learned potentials proposed the structures, r²SCAN+rVV10 converged them, and any other method is a single point on those. RPBE has no dispersion term, so can put a state that dispersion binds, as it does a large adsorbed molecule, far too high. This sort missed our check against the temperatures at which chlorosilanes and TiCl₄ begin to etch fluoride powders, which tests only an order. Over 17 cases, the energy of an atom's whole removal from one flat face in r²SCAN+rVV10 put 28 of 38 like pairs (74%) in the measured order, where the mark was 75% and chance gives 50%. Those cases rest on seven slabs, and no other ligand or sort of surface was tested. With two or more ligands on the atom, one search alone can miss a far lower form. "], "members": [{"member": "amorphous HfO₂ with 6.7 F per nm²", "note": "[Hf with 1 OCH₃] + Si(CH₃)₃(OCH₃) → [Hf with 2 OCH₃] + SiF(CH₃)₃. It starts from a rebuilt surface, 0.21 eV below the prepared one in r²SCAN+rVV10, in which the Hf atom has 5 F and 1 O as neighbours. An O and an F beside that atom have traded sites. The whole face can rebuild to a lower form. Its own record lists a doubt.", "r²SCAN+rVV10": -0.37, "HSE06-D3(BJ)": -0.37, "rev-vdW-DF2": -0.33, "RPBE": -0.07, "ωB97M-V": -0.39}, {"member": "fluorinated monoclinic HfO₂(-111), with 18.3 F per nm²", "note": "[Hf with 1 OCH₃] + Si(CH₃)₃(OCH₃) → [Hf with 2 OCH₃] + SiF(CH₃)₃. It starts from a rebuilt surface, 1.19 eV below the prepared one in r²SCAN+rVV10, in which the Hf atom has already come out onto the surface, 6.3 Å from its site, and has 6 F as neighbours. An O and an F have also traded sites 8 Å from that atom, which gives 0.2 eV of that gain. With 1 OCH₃, 1 of the surface's own O has changed site. That state's energy includes this, on which the methods can differ much. With 1 OCH₃, the Hf atom has moved 6.5 Å from its place in the rebuilt surface. With 2 OCH₃, 1 of the surface's own O has changed site. That state's energy includes this, on which the methods can differ much. With 2 OCH₃, the Hf atom has moved 6.6 Å from its place in the rebuilt surface. The whole face can rebuild to a lower form. Its own record lists a doubt.", "r²SCAN+rVV10": -0.58, "HSE06-D3(BJ)": -0.61, "rev-vdW-DF2": -0.56, "RPBE": -0.34, "ωB97M-V": -0.6}], "agreement": {"margin": 0.03, "all methods but RPBE": {"on_each_member's_sign": {"agree": 2, "disagree": 0}, "on_each_pair's_order": {"agree": 1, "disagree": 0}}, "all methods": {"on_each_member's_sign": {"agree": 2, "disagree": 0}, "on_each_pair's_order": {"agree": 1, "disagree": 0}}, "HSE06-D3(BJ) against r²SCAN+rVV10": {"on_each_member's_sign": {"agree": 2, "disagree": 0}, "on_each_pair's_order": {"agree": 1, "disagree": 0}, "mean_difference": -0.015, "mean_absolute_difference_as_percent_of_the_mean_size": 3.2, "mean_absolute_difference_in_changes_between_members_as_percent_of_their_mean_size": 14.3}, "rev-vdW-DF2 against r²SCAN+rVV10": {"on_each_member's_sign": {"agree": 2, "disagree": 0}, "on_each_pair's_order": {"agree": 1, "disagree": 0}, "mean_difference": 0.03, "mean_absolute_difference_as_percent_of_the_mean_size": 6.3, "mean_absolute_difference_in_changes_between_members_as_percent_of_their_mean_size": 9.5}, "ωB97M-V against r²SCAN+rVV10": {"on_each_member's_sign": {"agree": 2, "disagree": 0}, "on_each_pair's_order": {"agree": 1, "disagree": 0}, "mean_difference": -0.02, "mean_absolute_difference_as_percent_of_the_mean_size": 4.2, "mean_absolute_difference_in_changes_between_members_as_percent_of_their_mean_size": 0.0}, "RPBE against r²SCAN+rVV10": {"on_each_member's_sign": {"agree": 2, "disagree": 0}, "on_each_pair's_order": {"agree": 1, "disagree": 0}, "mean_difference": 0.27, "mean_absolute_difference_as_percent_of_the_mean_size": 56.8, "mean_absolute_difference_in_changes_between_members_as_percent_of_their_mean_size": 28.6}}}, {"quantity": "the energy of the whole removal from this site by that reagent, in eV", "methods_and_checks": ["A model of a step in thermal atomic layer etching. Materials and reagents are varied systematically, so this pair needn't be a known or workable etch. Each value is the energy of its equation's right side less the left, so a large positive one is a very unfavourable step. What isn't in square brackets is a gas. Each gas is the one written molecule, though some would condense or form dimers, as those of Al and Ga do strongly. Plane-wave PAW DFT, with no zero-point terms. Learned potentials proposed the structures, r²SCAN+rVV10 converged them, and any other method is a single point on those. RPBE has no dispersion term, so can put a state that dispersion binds, as it does a large adsorbed molecule, far too high. This sort missed our check against the temperatures at which chlorosilanes and TiCl₄ begin to etch fluoride powders, which tests only an order. Over 17 cases, the energy of an atom's whole removal from one flat face in r²SCAN+rVV10 put 28 of 38 like pairs (74%) in the measured order, where the mark was 75% and chance gives 50%. Those cases rest on seven slabs, and no other ligand or sort of surface was tested. With two or more ligands on the atom, one search alone can miss a far lower form. "], "members": [{"member": "amorphous HfO₂ with 6.7 F per nm²", "note": "[surface] + 2 Si(CH₃)₃(OCH₃) → [vacancy] + HfF₂(OCH₃)₂ + 2 SiF(CH₃)₃. It starts from a rebuilt surface, 0.21 eV below the prepared one in r²SCAN+rVV10, in which the Hf atom has 5 F and 1 O as neighbours. An O and an F beside that atom have traded sites. Around the vacancy, 1 of the surface's own O has changed site. That state's energy includes this, on which the methods can differ much. The whole face can rebuild to a lower form. Its own record lists a doubt.", "r²SCAN+rVV10": 4.24, "HSE06-D3(BJ)": 3.96, "rev-vdW-DF2": 3.38, "RPBE": 1.65, "ωB97M-V": 4.38}, {"member": "fluorinated monoclinic HfO₂(-111), with 18.3 F per nm²", "note": "[surface] + 2 Si(CH₃)₃(OCH₃) → [vacancy] + HfF₂(OCH₃)₂ + 2 SiF(CH₃)₃. It starts from a rebuilt surface, 1.19 eV below the prepared one in r²SCAN+rVV10, in which the Hf atom has already come out onto the surface, 6.3 Å from its site, and has 6 F as neighbours. An O and an F have also traded sites 8 Å from that atom, which gives 0.2 eV of that gain. The whole face can rebuild to a lower form. Its own record lists a doubt.", "r²SCAN+rVV10": 2.49, "HSE06-D3(BJ)": 2.28, "rev-vdW-DF2": 1.93, "RPBE": 0.71, "ωB97M-V": 2.58}], "agreement": {"margin": 0.03, "all methods but RPBE": {"on_each_member's_sign": {"agree": 2, "disagree": 0}, "on_each_pair's_order": {"agree": 1, "disagree": 0}}, "all methods": {"on_each_member's_sign": {"agree": 2, "disagree": 0}, "on_each_pair's_order": {"agree": 1, "disagree": 0}}, "HSE06-D3(BJ) against r²SCAN+rVV10": {"on_each_member's_sign": {"agree": 2, "disagree": 0}, "on_each_pair's_order": {"agree": 1, "disagree": 0}, "mean_difference": -0.245, "mean_absolute_difference_as_percent_of_the_mean_size": 7.3, "mean_absolute_difference_in_changes_between_members_as_percent_of_their_mean_size": 4.0}, "rev-vdW-DF2 against r²SCAN+rVV10": {"on_each_member's_sign": {"agree": 2, "disagree": 0}, "on_each_pair's_order": {"agree": 1, "disagree": 0}, "mean_difference": -0.71, "mean_absolute_difference_as_percent_of_the_mean_size": 21.1, "mean_absolute_difference_in_changes_between_members_as_percent_of_their_mean_size": 17.1}, "ωB97M-V against r²SCAN+rVV10": {"on_each_member's_sign": {"agree": 2, "disagree": 0}, "on_each_pair's_order": {"agree": 1, "disagree": 0}, "mean_difference": 0.115, "mean_absolute_difference_as_percent_of_the_mean_size": 3.4, "mean_absolute_difference_in_changes_between_members_as_percent_of_their_mean_size": 2.9}, "RPBE against r²SCAN+rVV10": {"on_each_member's_sign": {"agree": 2, "disagree": 0}, "on_each_pair's_order": {"agree": 1, "disagree": 0}, "mean_difference": -2.19, "mean_absolute_difference_as_percent_of_the_mean_size": 64.9, "mean_absolute_difference_in_changes_between_members_as_percent_of_their_mean_size": 46.3}}}]}